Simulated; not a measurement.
{"formula": "Na3Fe(CO3)(PO4)", "space_group": "P2_1/m", "property": "refractive index and optical absorption", "method": {"name": "r²SCAN+U by independent particles, moved to HSE06's gap, without excitons, local fields, phonons or spin–orbit coupling", "program": "dft", "known_error": "We have no test on magnets, and in our tests on 54 other crystals with direct gaps over 1.2 eV, it missed the refractive index measured below the gap by 3% on average."}, "notes": ["In a magnet one shift for all transitions is crude, and those within an ion's own shell, which colour many such crystals, are missing.", "The onsets share the error of HSE06's gap. In our tests on 44 magnetic insulators of 3d metals, HSE06 missed the measured gap, mostly an edge of absorption, by 0.7 eV on average, and was usually too wide.", "The remaining notes are on the crystal's structure and ground state.", "In our tests on oxides, the gap in r²SCAN with a U missed measured ones by 0.5 eV on average, and was about as often too wide as too narrow.", "r²SCAN+U can choose the wrong magnetic order, or give one to a crystal that really has none."], "caution": "Some of these results are doubtful; see the notes after them.", "structure": {"cell": {"a": 5.137, "b": 6.559, "c": 8.983, "beta": 89.43}, "sites": [["Na", "2e", 0.2337, 0.25, 0.4179], ["Na", "4f", 0.2499, 0.5007, 0.7626], ["Fe", "2e", 0.7803, 0.25, 0.853], ["C", "2e", 0.7266, 0.25, 0.5585], ["P", "2e", 0.3001, 0.25, 0.0874], ["O", "2e", 0.1659, 0.25, 0.9361], ["O", "2e", 0.5172, 0.25, 0.6388], ["O", "2e", 0.5987, 0.25, 0.0644], ["O", "2e", 0.7144, 0.25, 0.4159], ["O", "2e", 0.9499, 0.25, 0.6234], ["O", "4f", 0.222, 0.0621, 0.1825]], "relaxed_in": "r²SCAN+U (U = 2.5 eV on Fe)", "starting_structure": "a measured one from the Crystallography Open Database"}, "values": {"refractive_index_at_long_wavelengths": 1.61, "electronic_permittivity": 2.58, "refractive_index_at_589_nm": 1.62, "refractive_index_at_589_nm_by_polarisation": {"along b": 1.58, "at 8° from a": 1.64, "nearly perpendicular to the ab plane": 1.65}, "birefringence_at_long_wavelengths": 0.07, "birefringence_at_589_nm": 0.073, "abbe_number": 54, "onset_of_direct_absorption_at_1_per_μm_eV": 5.7, "onset_above_band_gap_eV": 1.67, "onset_of_direct_absorption_at_10_per_μm_eV": 6.1, "direct_absorption_at_589_nm_per_μm": 0, "efficiency_of_an_ideal_solar_cell_0.5_μm_thick_by_direct_absorption_percent": 0.0}, "ground_state": {"method": "r²SCAN+U", "program": "dft", "energy_above_hull_meV_per_atom": 0, "magnetic_order": "antiferromagnetic"}, "notes_on_the_results": {"notes": ["Every transition is moved up by 0.56 eV, which makes the least direct gap 4.04 eV, as in HSE06. That is also its band gap.", "The transition across r²SCAN+U's least direct gap is weak: its Kane energy 2|p|²/m is 0.03 eV, as a mean over polarisations. That is summed over the 2 transitions within about 0.03 eV of the lowest. The first transition at that point whose mean Kane energy is 1 eV or more lies 3.02 eV higher.", "Direct absorption that is under 1 per μm, but can still matter in a thick piece, begins at the least direct gap of 4.04 eV.", "Some polarisation reaches 1 per μm at 4.66 eV, but from 4.73 to 5.35 eV none does, and only at 5.75 eV do they all. The first polarisation lies at 11° from c and the last at 40° from c, 30° apart. In between, the strongest absorption falls back to 0.07 per μm, at 4.86 eV.", "Up to 11 eV, the mean ε₂, smoothed, has peaks of 0.49 at 6.2 eV and 3.5 at 8.5 eV.", "A weaker band lies below the main absorption, and the onset at 1 per μm may be either's."]}, "run_times": {"this_property": ["HSE06 single point with band energies (52 atoms, 12 k-points, bands at 5 k-points, spin-polarised): 1.8 min on 32 vCPUs (AMD EPYC).", "r²SCAN+U single point with independent-particle optics, 2 runs (52 atoms, 72 k-points, spin-polarised): 2.5 min (1 k-point for the optics, 97 empty bands) and 1.7 h (158 empty bands) on 16 vCPUs (AMD EPYC).", "Together these used 28 vCPU-hours."]}}